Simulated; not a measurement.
{"material": "amorphous SiO₂/largely crystalline HfO₂ with an oxide layer of Ba, at 3.6×10¹⁴ cations/cm²", "family": "thinner and thicker dipole layers between amorphous silica and largely crystalline hafnia", "design": {"dopant": "Ba", "codopant": null, "share": 50, "cations": 4}, "added_cations_1e14_per_cm2": {"Ba": 3.63}, "method": "Learned potentials made this structure. NEP89 quenched the two films, and PET-MAD relaxed them, and then, with every mass set to 25 u, melted the middle of the stack at 5000 K, held it at 3200 K for 4.5 ps, cooled it to 1400 K in 9 ps and then to 100 K, and relaxed it. r²SCAN at 500 eV (PAW, Γ point, dipole correction) then relaxed it for up to 12 steps, towards 0.12 eV/Å. Atoms tagged 0 stayed where the potentials put them, and those tagged 2 moved as one body. The undoped stacks' and crystalline oxides' values were calculated beforehand in the DFT code, with the same PAW files. A threshold shift is the vacuum step of a blank, which is the same stack with a layer of HfO₂, less this stack's. The blank's layer has as many cations as this one. What HSE06 adds to the blank is taken from a blank with eight. No cell was tested for whether bonds still join the silica to the hafnia.", "check_against_measurements": "At this dose the method failed its check. With La, Al and Y, mean shifts from the blank were 0.165 V off, where predicting no shift gives 0.166, though the three came out in the measured order. From the stack with no layer, which wasn't the check's zero, they were 0.05 V off. The measured values were interpolated or scaled from other doses, and the other elements and quantities are unchecked at this one. No measured shift was compared for Ba.", "limits": "There is no silicon channel, gate metal or fixed charge, and the layer was put at the interface by hand. The potentials have no explicit long-range electrostatics. PET-MAD's energies favour large dipoles more than r²SCAN's do, so it probably exaggerates differences between layers. The slab's free faces can set its gap. The melt's height is fixed by an assumed volume for each oxide, which the added thickness mostly repeats.", "note": "This is one small glass. Its step scatters from glass to glass by 0.6 to 1.2 V, depending on the layer, so only the mean of many is a prediction. A state's shares are as the DFT code divides it among the atoms, and another division would give other shares.", "zero_of_the_shifts": "The blank only adds HfO₂ to HfO₂, which should shift nothing, yet its vacuum step lies 0.21 ± 0.05 V from that of the stack with no layer, for an unknown cause. So the zero of these shifts is unsure by about that much, and those from the blank were mostly more negative than the measured ones.", "threshold_shift_of_all_cells_V": {"mean": -0.871, "standard_error": 0.087, "cells": 127, "mean_from_the_stack_with_no_layer": -0.658}, "r2SCAN": {"vacuum_step_hafnia_less_silica_eV": -0.425, "slab_gap_eV": 3.95, "highest_filled_state_shares": {"O": 0.95, "Si": 0.0, "Hf": 0.04, "Ba": 0.0}, "lowest_empty_state_shares": {"O": 0.63, "Si": 0.07, "Hf": 0.23, "Ba": 0.08}, "threshold_shift_V": -0.562, "largest_force_left_eV_per_angstrom": 0.063, "dopants": {"Ba": {"effective_coordination_number": 4.82, "oxygen_bond_angstrom": 2.661, "share_of_its_oxygens_on_Si": 0.56, "share_of_its_oxygens_on_Hf": 0.5}}, "Si_O_Si_bridges": 45, "oxygens_on_one_Si": 6, "O_O_bonds": 0}, "structure_from_the_learned_potentials": {"cell_angstrom": [10.5, 10.5, 28.0], "elements": "O O O O O O Si O O O O Si O Si O O O O O O Si Si O O O Si O O Si Si O O Si O O O Si Si O O O Si O Si O Si O O O O O Si Si Si O O Si Si O Si O Si O Si O O O Si O O O Si O O O Hf O O O Hf Hf Hf O O O Hf Hf O O O O O O O O O O O Hf O O Hf O Hf O Hf O O Hf Hf O O Hf O O Hf Hf Hf O O O O O Hf Hf Hf O O O O O O Hf O O O Hf Hf O O Hf Hf O O Ba O Ba Ba O O Ba O", "tags": "10001101011011010100010001101011110100110100101110011000110110110010001012112222121121221212222111111221211221212112211222212111121221121112221211111111", "positions_angstrom": [[1.12, 6.939, 12.703], [0.661, 9.747, 8.114], [6.392, 0.08, 5.849], [7.056, 6.276, 7.738], [9.62, 1.137, 11.764], [6.621, 4.099, 9.382], [3.548, 4.322, 8.36], [1.502, 0.675, 13.032], [1.014, 5.761, 5.491], [2.008, 8.084, 9.302], [3.166, 9.23, 12.874], [2.032, 4.522, 5.79], [5.522, 8.241, 13.382], [6.573, 9.499, 9.942], [0.21, 8.219, 5.996], [8.865, 2.069, 9.389], [8.786, 9.761, 6.838], [3.808, 5.364, 9.562], [6.623, 9.384, 8.263], [3.448, 2.837, 9.008], [7.683, 5.137, 8.669], [4.569, 8.62, 12.166], [4.848, 4.446, 7.391], [6.923, 8.059, 5.913], [3.56, 4.6, 5.138], [0.723, 7.047, 9.281], [5.062, 2.439, 11.066], [0.083, 6.417, 7.902], [1.785, 9.72, 9.251], [8.781, 2.547, 7.863], [7.354, 8.151, 10.402], [3.005, 5.164, 12.045], [2.42, 10.159, 14.064], [4.199, 7.277, 11.315], [0.452, 0.403, 5.735], [0.624, 4.299, 12.524], [10.4, 6.648, 6.292], [6.131, 1.59, 6.416], [1.057, 5.838, 10.309], [9.032, 7.009, 12.067], [1.228, 3.154, 5.341], [1.387, 5.524, 11.894], [7.602, 1.926, 6.975], [0.953, 1.858, 6.302], [9.972, 7.949, 9.847], [5.069, 4.354, 5.784], [8.468, 5.793, 9.914], [5.221, 9.515, 10.89], [7.586, 2.853, 11.501], [2.431, 1.623, 6.911], [10.278, 2.245, 7.356], [0.369, 0.093, 11.995], [8.355, 1.55, 10.81], [3.51, 1.493, 8.103], [5.62, 2.829, 5.464], [5.017, 1.381, 7.57], [8.675, 7.277, 10.517], [6.153, 3.525, 10.84], [8.871, 6.285, 5.806], [4.23, 5.708, 11.088], [1.142, 10.3, 10.615], [7.275, 6.494, 6.147], [5.623, 4.963, 11.561], [10.207, 7.67, 13.074], [2.263, 4.556, 7.402], [8.531, 4.134, 7.731], [7.423, 0.274, 10.496], [10.399, 9.663, 6.668], [6.222, 5.468, 5.392], [3.064, 0.186, 8.913], [10.212, 9.253, 12.639], [7.186, 9.444, 6.728], [4.042, 1.316, 19.23], [4.062, 10.253, 22.85], [4.108, 9.282, 18.809], [9.21, 8.184, 18.664], [9.298, 2.607, 20.848], [7.558, 7.813, 22.804], [7.564, 10.256, 22.852], [5.809, 3.854, 22.432], [5.368, 2.861, 18.815], [7.561, 1.196, 21.327], [0.854, 3.624, 18.05], [7.696, 4.57, 15.5], [4.06, 2.56, 22.799], [0.461, 10.346, 16.844], [4.064, 6.441, 21.326], [9.311, 0.077, 21.038], [2.056, 6.319, 17.092], [4.059, 5.004, 22.858], [0.674, 9.018, 18.316], [2.304, 2.6, 20.847], [0.564, 5.0, 22.862], [9.306, 7.854, 20.847], [5.813, 0.078, 21.035], [3.693, 3.792, 18.561], [9.577, 7.338, 14.466], [9.024, 9.473, 16.902], [2.304, 2.374, 18.735], [7.556, 6.731, 19.145], [9.572, 1.389, 17.123], [5.814, 9.106, 22.424], [5.807, 2.604, 20.844], [2.574, 7.83, 18.488], [7.559, 5.005, 22.862], [9.512, 2.602, 18.706], [5.966, 9.632, 16.943], [0.554, 2.558, 22.803], [9.308, 3.855, 22.437], [7.547, 0.392, 17.36], [5.813, 5.325, 21.042], [4.949, 3.651, 14.654], [7.561, 6.444, 21.332], [4.166, 6.762, 19.147], [2.194, 0.945, 17.257], [2.315, 9.102, 22.425], [0.565, 6.438, 21.33], [6.354, 3.022, 15.762], [6.131, 7.004, 16.912], [2.32, 7.85, 20.84], [7.554, 2.562, 22.805], [4.068, 7.811, 22.798], [9.313, 5.328, 21.05], [5.82, 8.125, 18.645], [4.061, 1.192, 21.325], [0.361, 5.535, 17.68], [8.996, 4.428, 18.158], [7.549, 9.333, 18.942], [5.449, 1.69, 17.15], [0.57, 7.809, 22.797], [7.378, 1.282, 15.502], [2.313, 5.322, 21.04], [9.312, 9.107, 22.43], [3.164, 8.648, 16.667], [9.323, 6.794, 17.157], [0.562, 10.249, 22.856], [7.574, 5.636, 17.251], [4.051, 10.422, 17.049], [0.541, 1.382, 19.31], [2.309, 0.074, 21.036], [0.56, 1.19, 21.329], [2.31, 3.854, 22.432], [0.522, 6.634, 19.25], [5.814, 7.853, 20.84], [3.438, 2.616, 12.911], [1.199, 9.716, 15.072], [8.77, 4.609, 13.235], [7.535, 8.932, 14.629], [6.27, 4.114, 17.559], [7.587, 1.71, 18.984], [4.052, 6.493, 15.367], [3.586, 0.385, 14.906]]}, "structure_after_r2SCAN": {"cell_angstrom": [10.5, 10.5, 28.0], "elements": "O O O O O O Si O O O O Si O Si O O O O O O Si Si O O O Si O O Si Si O O Si O O O Si Si O O O Si O Si O Si O O O O O Si Si Si O O Si Si O Si O Si O Si O O O Si O O O Si O O O Hf O O O Hf Hf Hf O O O Hf Hf O O O O O O O O O O O Hf O O Hf O Hf O Hf O O Hf Hf O O Hf O O Hf Hf Hf O O O O O Hf Hf Hf O O O O O O Hf O O O Hf Hf O O Hf Hf O O Ba O Ba Ba O O Ba O", "tags": "10001101011011010100010001101011110100110100101110011000110110110010001012112222121121221212222111111221211221212112211222212111121221121112221211111111", "positions_angstrom": [[1.188, 6.991, 12.541], [0.661, 9.747, 8.114], [6.392, 0.08, 5.849], [7.056, 6.276, 7.738], [9.678, 1.163, 11.746], [6.64, 4.074, 9.358], [3.548, 4.322, 8.36], [1.589, 0.684, 12.953], [1.014, 5.761, 5.491], [2.037, 8.073, 9.258], [3.232, 9.204, 12.756], [2.032, 4.522, 5.79], [5.601, 8.211, 13.276], [6.614, 9.503, 9.925], [0.21, 8.219, 5.996], [8.879, 2.067, 9.379], [8.786, 9.761, 6.838], [3.841, 5.372, 9.535], [6.623, 9.384, 8.263], [3.448, 2.837, 9.008], [7.683, 5.137, 8.669], [4.644, 8.629, 12.082], [4.848, 4.446, 7.391], [6.923, 8.059, 5.913], [3.56, 4.6, 5.138], [0.761, 7.031, 9.268], [5.064, 2.453, 11.034], [0.083, 6.417, 7.902], [1.798, 9.706, 9.237], [8.781, 2.547, 7.863], [7.375, 8.139, 10.364], [3.128, 5.256, 12.033], [2.555, 10.164, 13.948], [4.326, 7.318, 11.162], [0.452, 0.403, 5.735], [0.822, 4.294, 12.495], [10.4, 6.648, 6.292], [6.131, 1.59, 6.416], [1.13, 5.791, 10.244], [9.057, 7.049, 12.048], [1.228, 3.154, 5.341], [1.51, 5.546, 11.833], [7.602, 1.926, 6.975], [0.953, 1.858, 6.302], [10.012, 7.924, 9.84], [5.069, 4.354, 5.784], [8.478, 5.783, 9.916], [5.267, 9.577, 10.843], [7.596, 2.821, 11.478], [2.431, 1.623, 6.911], [10.278, 2.245, 7.356], [0.415, 0.1, 11.979], [8.396, 1.537, 10.803], [3.51, 1.493, 8.103], [5.62, 2.829, 5.464], [5.017, 1.381, 7.57], [8.698, 7.277, 10.5], [6.177, 3.514, 10.822], [8.871, 6.285, 5.806], [4.329, 5.742, 11.033], [1.135, 10.267, 10.585], [7.275, 6.494, 6.147], [5.704, 4.983, 11.506], [10.291, 7.674, 13.018], [2.263, 4.556, 7.402], [8.531, 4.134, 7.731], [7.506, 0.239, 10.49], [10.399, 9.663, 6.668], [6.222, 5.468, 5.392], [3.064, 0.186, 8.913], [10.249, 9.272, 12.635], [7.186, 9.444, 6.728], [4.273, 1.37, 18.947], [4.304, 10.3, 22.573], [4.325, 9.334, 18.582], [9.442, 8.237, 18.421], [9.541, 2.653, 20.571], [7.801, 7.86, 22.527], [7.806, 10.302, 22.576], [6.052, 3.901, 22.155], [5.608, 2.914, 18.549], [7.803, 1.242, 21.05], [1.079, 3.676, 17.777], [7.939, 4.581, 15.261], [4.302, 2.607, 22.522], [0.677, 10.466, 16.728], [4.307, 6.487, 21.049], [9.554, 0.123, 20.762], [2.275, 6.376, 16.812], [4.301, 5.05, 22.581], [0.919, 9.081, 18.129], [2.547, 2.647, 20.57], [0.807, 5.046, 22.585], [9.549, 7.901, 20.57], [6.056, 0.124, 20.758], [3.941, 3.844, 18.253], [9.731, 7.257, 14.406], [9.269, 9.544, 16.706], [2.542, 2.452, 18.464], [7.769, 6.772, 18.882], [9.76, 1.493, 16.85], [6.056, 9.152, 22.148], [6.049, 2.65, 20.567], [2.806, 7.865, 18.229], [7.802, 5.051, 22.585], [9.746, 2.677, 18.448], [6.194, 9.684, 16.715], [0.797, 2.604, 22.526], [9.551, 3.901, 22.16], [7.787, 0.449, 17.127], [6.055, 5.371, 20.765], [5.162, 3.69, 14.455], [7.804, 6.49, 21.055], [4.412, 6.805, 18.86], [2.449, 1.036, 16.987], [2.557, 9.149, 22.148], [0.807, 6.484, 21.053], [6.592, 3.04, 15.517], [6.413, 7.077, 16.618], [2.563, 7.896, 20.563], [7.796, 2.608, 22.528], [4.311, 7.857, 22.521], [9.555, 5.374, 20.773], [6.052, 8.171, 18.379], [4.303, 1.238, 21.048], [0.591, 5.594, 17.4], [9.235, 4.497, 17.916], [7.767, 9.385, 18.704], [5.695, 1.732, 16.901], [0.812, 7.855, 22.52], [7.581, 1.285, 15.234], [2.555, 5.369, 20.763], [9.554, 9.153, 22.153], [3.456, 8.675, 16.426], [9.55, 6.857, 16.943], [0.805, 10.296, 22.578], [7.821, 5.681, 16.995], [4.288, 10.474, 16.847], [0.774, 1.403, 19.002], [2.552, 0.121, 20.759], [0.802, 1.236, 21.052], [2.553, 3.9, 22.155], [0.791, 6.666, 18.977], [6.056, 7.899, 20.563], [3.456, 2.667, 12.918], [1.375, 9.728, 14.982], [8.924, 4.579, 13.029], [7.658, 8.918, 14.498], [6.522, 4.16, 17.306], [7.825, 1.765, 18.734], [4.306, 6.457, 15.182], [3.756, 0.435, 14.687]]}, "run_times": ["melt and quench of 2 cells with the learned potential PET-MAD, 64 runs (152 atoms): 2,449 to 5,325 s each on 4 vCPUs (AMD EPYC, Intel Xeon).", "r²SCAN relaxation, 127 runs (152 atoms): 85 to 1,193 s each on 16 vCPUs (AMD EPYC, Intel Xeon).", "HSE06 single point, 4 runs (152 atoms): 328 to 542 s each on 16 vCPUs (AMD EPYC)."]}